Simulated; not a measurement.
{"formula": "MgV2Ga4", "space_group": "I4/mmm", "property": "magnetic moments under pressure", "method": {"name": "r²SCAN, from cells of slightly less and more volume with the shape and atoms relaxed, at 0 K", "program": "dft", "known_error": "In our tests of r²SCAN on three strongly magnetic metals, the net moment's fall with pressure was within 12% of the measured one in two of them, but three times too small in YFe₂, and in 29 crystals whose d ln m/d ln V was 1 or more, another meta-GGA found no magnetic order in half, and typically differed by a factor of two in the rest."}, "notes": ["The remaining notes are on the crystal's structure and ground state.", "r²SCAN can give a metal moments that are too large, or that the real one lacks, and can choose the wrong order."], "structure": {"cell": {"a": 6.473, "c": 5.301}, "sites": [["Mg", "2a", 0, 0, 0], ["V", "4d", 0, 0.5, 0.25], ["Ga", "8h", 0.2972, 0.2972, 0]], "relaxed_in": "r²SCAN", "starting_structure": "a calculated one, made by putting other elements into a structure from the Materials Project or the Crystallography Open Database and relaxing it with the learned potential PET-OMat"}, "values": {"log_moment_slope_with_log_volume": 1.4, "hydrostatic_bulk_modulus_GPa": 99.2}, "ground_state": {"method": "r²SCAN", "program": "dft", "energy_above_hull_meV_per_atom": 0, "magnetic_order": "antiferromagnetic"}, "notes_on_the_results": {"notes": ["With 2% less and more volume (steps of 0.02 in ln V), and the shape and atoms relaxed, in the same magnetic order, the pressure changes by +2.08 and −1.89 GPa, which is a bulk modulus of 99.2 GPa. Each 1% of volume changes a by 0.31% and c by 0.37%.", "The integral of the spin density's size, which is 0.71 μB per atom, changes by −2.85% when squeezed and by +2.77% when stretched, so d ln m/d ln V is 1.40."]}, "run_times": {"this_property": ["r²SCAN relaxation in a fixed cell, 5 runs (14 atoms, 384 k-points, spin-polarised): from 12 s (1 step) to 27 s (3 steps) on 16 vCPUs (AMD EPYC), summing to 93 s."]}}